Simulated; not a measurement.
{"subject": "Diffusion of F along the coincidence interface of Cu(111) with O-terminated α-quartz SiO2(0001)", "series": ["Solutes and the host's own atoms diffusing along the coincidence interface of Cu(111) with O-terminated α-quartz SiO2(0001), in which the moving element changes", "Diffusion of F along interfaces of Cu (fcc), in which the liner or cap changes"], "method": "Plane-wave PAW r²SCAN, at a cutoff of 570 eV, with no spin–orbit coupling, zero-point energy, tunnelling or entropy. The periodic cell has 138 sites and one defect, 8.8 Å from its images. Its size is fixed, as are the atoms at its second interface, 14.3 Å away through the Cu and 10.8 Å on the other side. The perfect crystal's cell has 108 sites, and meshes that are about as dense. A learned potential proposed the defect's forms and the hops between them, some of several atoms at once, from 4.5 Å into the Cu, where heights are negative, to 1.0 Å beyond the interface. The guest wasn't tried on the sites of the SiO2 or inside that, where it may lie lower. An optimiser of ours then relaxed on r²SCAN's forces the forms that might be lowest, and the forms and saddles of the lowest routes, aiming at 0.03 eV/Å, on 6 k-points and with a Gaussian smearing of 0.25 eV. Those runs had no spin. It passed by those of the host's hops that the potential, corrected by the case's DFT results, put about 0.3 eV or more under their route's top. For some lesser hop it found only a path that stays under the route's top, and no saddle. Hops in which atoms pass from site to site in a ring round the cell were left out. Each relaxed hop was traced from end to end, in steps that move no atom by more than about 1 Å, so a short one may have no points but its ends and its top. No frequencies were calculated. Each energy is a single point on 36 k-points, with a search for lower electronic states, extrapolated from a smearing of 0.15 eV. There the program solves a few k-points and interpolates to the rest, and the search's trials take a coarser mesh. The other methods are such single points on r²SCAN's deciding structures, on 36 k-points, scaled to their own volume of Cu: PBEsol (510 eV, lengths × 0.9964) and RPBE (510 eV, lengths × 1.0269). Lengths, charges and moments are r²SCAN's. A route is a chain of hops that carries F on without end, at least partly along the named direction, and its migration barrier is its highest point over that defect's lowest form. A guest and its vacancy or extra atom travel together, within about half the cell's width, so routes on which they part are left out. Each activation energy counts from the lowest state in its own cell, so where the interface binds the mover it can have a higher one than the crystal and still carry more. An activation energy adds the cost of forming that defect from the lowest state of F in the same cell, with the host's atoms taken from or given to the perfect crystal.", "known_errors": "In random cases without a gap, a second search, twice as hard and on another potential, changed the easiest direction's value by 0.03 eV on average (2% of the mean value), and by over 0.1 eV in 4 of 32, and the other direction's by 0.02 eV on average (1% of the mean value), and by over 0.1 eV in 3 of 32. In tests, mostly of metals' grain boundaries, a new search in a cell of about twice the area changed the easiest direction's value by 0.15 eV on average (8% of the mean value), and by over 0.1 eV in 7 of 12, and the other direction's by 0.13 eV on average (6% of the mean value), and by over 0.1 eV in 3 of 11. One ordered boundary or interface at 0 K isn't a real one, which is more disordered and has many routes.", "lab_check": "This sort missed its lab check, of activation energies along wires' interfaces. Differences between liners or caps were off by 0.39 eV, or 128% of their measured size. Real liners and caps are often amorphous, and ours are crystals.", "clean_interface": {"method": "r²SCAN", "surface_cells_of_wire_and_partner": [4, 1], "angle_between_their_shortest_lattice_vectors_deg": 0.0, "wire_strain_percent": 0, "partner_principal_strains_percent": [2.8, 2.8], "wire_thickness_A": 14.3, "partner_thickness_A": 10.9, "wire_atoms_in_a_full_layer": 12, "wire_atoms_added_at_the_interface": 3, "wires_outer_layers": [{"atoms": 3, "spacing_from_the_partners_first_layer_A": 0.12}, {"atoms": 12, "spacing_from_the_partners_first_layer_A": 2.1}], "pairs_across_the_interface": {"Cu-O": {"shortest_A": 1.81, "within_2.38_A": {"pairs_per_nm2": 18.1, "mean_A": 1.93}}, "Cu-Si": {"shortest_A": 2.73, "within_2.92_A": {"pairs_per_nm2": 9.0, "mean_A": 2.76}}}, "work_of_separation_J_m2": 4.25, "parted_face": "The faces keep the interface's own arrangement or number of atoms, so they aren't both perfect.", "work_of_adhesion_against_a_perfect_face_J_m2": 3.77, "work_of_parting_one_layer_within_the_wire_J_m2": 3.17, "bonds_that_the_partners_bare_face_formed_A": {"O-O": [1.61, 1.61, 1.61]}, "found_by": "learned potentials' searches over translations and the number of the wire's atoms, with the lowest forms relaxed in r²SCAN. The orientation and termination were chosen, and the interface was kept sharp."}, "in_the_perfect_crystal": [{"defect": "F on a site", "searched": {"PET-MAD": {"starts": 5, "forms": 1}, "r²SCAN": {"forms": 1}}, "forms": [{"form": "A", "F": {"neighbours_A": {"Cu": [2.23, 2.36, 2.4, 2.41, 2.45, 2.55, 2.61, 2.7, 2.73, 2.75, 2.78, 2.89]}, "next_atom_beyond_those_A": 3.32, "Voronoi_volume_A3": 11.7, "from_the_nearest_Cu_site_A": 0.36, "Bader_charge_e": -0.75}, "over_the_lowest_form_eV": {"r²SCAN": 0.0}}], "lowest_form_over_the_lowest_state_of_F_here_eV": {"r²SCAN": 0.0, "PBEsol": 0.0, "RPBE": 0.0}}, {"defect": "F in place of Cu, with one Cu vacancy", "searched": {"PET-MAD": {"starts": 20, "forms": 7, "paths": 67}, "r²SCAN": {"forms": 2, "paths": 1, "further_tops_looked_at": 2}}, "forms": [{"form": "A", "F": {"neighbours_A": {"Cu": [2.17, 2.17, 2.18, 2.18]}, "next_atom_beyond_those_A": 2.86, "Voronoi_volume_A3": 13.8, "from_the_nearest_Cu_site_A": 1.26, "Bader_charge_e": -0.76}, "emptiest_Cu_site_before_it_was_emptied": {"neighbours_A": {"Cu": [2.53, 2.53, 2.53, 2.53, 2.53, 2.53, 2.53, 2.53, 2.53, 2.53, 2.53, 2.53]}, "next_atom_beyond_those_A": 3.58, "Voronoi_volume_A3": 11.4}, "nearest_atom_to_that_site_now_A": 1.27, "F_to_that_A": 1.27, "over_the_lowest_form_eV": {"r²SCAN": 0.0}}, {"form": "B", "F": {"neighbours_A": {"Cu": [2.22, 2.24, 2.35, 2.46, 2.48, 2.57, 2.65, 2.69, 2.7]}, "next_atom_beyond_those_A": 2.8, "Voronoi_volume_A3": 11.7, "from_the_nearest_Cu_site_A": 0.42, "Bader_charge_e": -0.76}, "emptiest_Cu_site_before_it_was_emptied": {"neighbours_A": {"Cu": [2.53, 2.53, 2.53, 2.53, 2.53, 2.53, 2.53, 2.53, 2.53, 2.53, 2.53, 2.53]}, "next_atom_beyond_those_A": 3.58, "Voronoi_volume_A3": 11.4}, "nearest_atom_to_that_site_now_A": 2.46, "F_to_that_A": 4.62, "over_the_lowest_form_eV": {"r²SCAN": 0.69}}], "lowest_form_over_the_lowest_state_of_F_here_eV": {"r²SCAN": 0.45, "PBEsol": 0.59, "RPBE": 0.4}, "main_hops": [{"hop": 1, "between_forms": ["A", "B"], "atoms_that_move_A": [["Cu", 2.44], ["F", 1.36]], "F_at_the_top": {"neighbours_A": {"Cu": [2.08, 2.16, 2.25, 2.45, 2.47, 2.63]}, "next_atom_beyond_those_A": 2.83, "Voronoi_volume_A3": 12.4, "Bader_charge_e": -0.76}, "top_over_its_two_ends_eV": {"r²SCAN": [1.04, 0.35]}, "top_over_the_lowest_form_eV": {"r²SCAN": 1.04}}], "lowest_route_in_any_direction": {"hops_in_a_repeat": 6, "repeat_A": 2.53, "highest_hop": 1, "migration_barrier_eV": {"r²SCAN": 1.04, "PBEsol": 1.06, "RPBE": 0.91}}}, {"defect": "F as an interstitial", "searched": {"PET-MAD": {"starts": 23, "forms": 2, "paths": 8}, "r²SCAN": {"forms": 2, "paths": 1}}, "forms": [{"form": "A", "F": {"neighbours_A": {"Cu": [2.05, 2.06, 2.06, 2.06, 2.06, 2.06]}, "next_atom_beyond_those_A": 3.12, "Voronoi_volume_A3": 8.6, "Bader_charge_e": -0.8}, "over_the_lowest_form_eV": {"r²SCAN": 0.0}}, {"form": "B", "F": {"neighbours_A": {"Cu": [1.92, 1.92, 1.93, 1.93]}, "next_atom_beyond_those_A": 2.99, "Voronoi_volume_A3": 9.8, "Bader_charge_e": -0.76}, "over_the_lowest_form_eV": {"r²SCAN": 0.01}}], "lowest_form_over_the_lowest_state_of_F_here_eV": {"r²SCAN": 0.9, "PBEsol": 1.0, "RPBE": 0.87}, "main_hops": [{"hop": 1, "between_forms": ["B", "A"], "atoms_that_move_A": [["F", 1.56]], "F_at_the_top": {"neighbours_A": {"Cu": [1.91, 1.92, 1.92]}, "next_atom_beyond_those_A": 2.33, "Voronoi_volume_A3": 9.3, "Bader_charge_e": -0.78}, "top_over_its_two_ends_eV": {"r²SCAN": [0.2, 0.21]}, "top_over_the_lowest_form_eV": {"r²SCAN": 0.21}}], "lowest_route_in_any_direction": {"hops_in_a_repeat": 2, "repeat_A": 2.53, "highest_hop": 1, "migration_barrier_eV": {"r²SCAN": 0.21, "PBEsol": 0.21, "RPBE": 0.16}}}], "at_the_interface": [{"defect": "F on a site", "searched": {"PET-MAD": {"starts": 25, "forms": 9}, "r²SCAN": {"forms": 2}}, "forms": [{"form": "A", "F": {"height_A": -0.23, "neighbours_A": {"Cu": [1.94, 2.13, 2.28]}, "next_atom_beyond_those_A": 2.68, "Voronoi_volume_A3": 14.2, "from_the_nearest_Cu_site_A": 1.48, "Bader_charge_e": -0.75}, "over_the_lowest_form_eV": {"r²SCAN": 0.0}}, {"form": "B", "F": {"height_A": -0.18, "neighbours_A": {"Cu": [1.94, 2.19, 2.25]}, "next_atom_beyond_those_A": 2.63, "Voronoi_volume_A3": 14.1, "from_the_nearest_Cu_site_A": 1.57, "Bader_charge_e": -0.76}, "over_the_lowest_form_eV": {"r²SCAN": 0.01}}], "lowest_form_over_the_lowest_state_of_F_here_eV": {"r²SCAN": 0.2, "PBEsol": 0.27, "RPBE": 0.12}}, {"defect": "F in place of Cu, with one Cu vacancy", "searched": {"PET-MAD": {"starts": 256, "forms": 200, "paths": 215}, "r²SCAN": {"forms": 21, "paths": 10, "further_tops_looked_at": 19}}, "forms": [{"form": "A", "F": {"height_A": -0.38, "neighbours_A": {"Cu": [1.92, 2.03]}, "next_atom_beyond_those_A": 2.67, "Voronoi_volume_A3": 15.1, "from_the_nearest_Cu_site_A": 1.45, "Bader_charge_e": -0.72}, "emptiest_Cu_site_before_it_was_emptied": {"height_A": 0.73, "neighbours_A": {"O": [1.81, 1.82]}, "next_atom_beyond_those_A": 2.44, "Voronoi_volume_A3": 13.3}, "nearest_atom_to_that_site_now_A": 1.46, "F_to_that_A": 2.6, "host_atoms_well_off_their_sites": 1, "over_the_lowest_form_eV": {"r²SCAN": 0.0}}, {"form": "B", "F": {"height_A": -0.38, "neighbours_A": {"Cu": [1.91, 2.07]}, "next_atom_beyond_those_A": 2.61, "Voronoi_volume_A3": 15.1, "from_the_nearest_Cu_site_A": 1.4, "Bader_charge_e": -0.72}, "emptiest_Cu_site_before_it_was_emptied": {"height_A": 0.73, "neighbours_A": {"O": [1.81, 1.82]}, "next_atom_beyond_those_A": 2.44, "Voronoi_volume_A3": 13.3}, "nearest_atom_to_that_site_now_A": 1.44, "F_to_that_A": 2.51, "host_atoms_well_off_their_sites": 1, "over_the_lowest_form_eV": {"r²SCAN": 0.05}}, {"form": "C", "F": {"height_A": -0.2, "neighbours_A": {"Cu": [1.91, 2.15, 2.27]}, "next_atom_beyond_those_A": 2.68, "Voronoi_volume_A3": 14.2, "from_the_nearest_Cu_site_A": 1.48, "Bader_charge_e": -0.75}, "emptiest_Cu_site_before_it_was_emptied": {"height_A": 0.73, "neighbours_A": {"O": [1.81, 1.82]}, "next_atom_beyond_those_A": 2.44, "Voronoi_volume_A3": 13.3}, "nearest_atom_to_that_site_now_A": 1.43, "F_to_that_A": 3.06, "over_the_lowest_form_eV": {"r²SCAN": 0.08}}, {"form": "D", "F": {"height_A": -0.2, "neighbours_A": {"Cu": [1.94, 2.15, 2.24]}, "next_atom_beyond_those_A": 2.7, "Voronoi_volume_A3": 14.2, "from_the_nearest_Cu_site_A": 1.5, "Bader_charge_e": -0.75}, "emptiest_Cu_site_before_it_was_emptied": {"height_A": -1.36, "neighbours_A": {"Cu": [2.43, 2.43, 2.46, 2.46, 2.48, 2.53, 2.53, 2.55, 2.55, 2.58]}, "next_atom_beyond_those_A": 3.14, "Voronoi_volume_A3": 12.9}, "nearest_atom_to_that_site_now_A": 2.29, "F_to_that_A": 4.31, "over_the_lowest_form_eV": {"r²SCAN": 0.23}}, {"form": "E", "F": {"height_A": -0.15, "neighbours_A": {"Cu": [1.93, 2.19, 2.23]}, "next_atom_beyond_those_A": 2.68, "Voronoi_volume_A3": 14.1, "from_the_nearest_Cu_site_A": 1.58, "Bader_charge_e": -0.75}, "emptiest_Cu_site_before_it_was_emptied": {"height_A": -1.36, "neighbours_A": {"Cu": [2.43, 2.43, 2.44, 2.46, 2.48, 2.53, 2.53, 2.55, 2.55, 2.58]}, "next_atom_beyond_those_A": 3.12, "Voronoi_volume_A3": 12.8}, "nearest_atom_to_that_site_now_A": 2.19, "F_to_that_A": 4.25, "over_the_lowest_form_eV": {"r²SCAN": 0.26}}], "lowest_form_over_the_lowest_state_of_F_here_eV": {"r²SCAN": 0.44, "PBEsol": 0.34, "RPBE": 0.43}, "main_hops": [{"hop": 1, "between_forms": ["D", "E"], "atoms_that_move_A": [["Cu", 2.71], ["Cu", 2.7]], "Cu_at_the_top": {"height_A": -1.34, "neighbours_A": {"Cu": [2.38, 2.39, 2.4, 2.43, 2.45, 2.46, 2.52, 2.57, 2.59]}, "next_atom_beyond_those_A": 3.01, "Voronoi_volume_A3": 13.2, "Bader_charge_e": -0.0}, "top_over_its_two_ends_eV": {"r²SCAN": [0.76, 0.73]}, "top_over_the_lowest_form_eV": {"r²SCAN": 0.99}}], "lowest_route_along_[-101]": {"hops_in_a_repeat": 5, "repeat_A": {"[-101]": 2.53, "[1-21]": 4.38}, "highest_hop": 1, "migration_barrier_eV": {"r²SCAN": 0.99, "PBEsol": 1.24, "RPBE": 0.7}}, "lowest_route_along_[1-21]": {"hops_in_a_repeat": 5, "repeat_A": {"[-101]": 2.53, "[1-21]": 4.38}, "highest_hop": 1, "migration_barrier_eV": {"r²SCAN": 0.99, "PBEsol": 1.24, "RPBE": 0.7}}}, {"defect": "F as an interstitial", "searched": {"PET-MAD": {"starts": 138, "forms": 13, "paths": 71}, "r²SCAN": {"forms": 1, "paths": 1, "further_tops_looked_at": 1}}, "forms": [{"form": "A", "F": {"height_A": 0.18, "neighbours_A": {"Cu": [2.01, 2.01]}, "next_atom_beyond_those_A": 2.55, "Voronoi_volume_A3": 12.6, "Bader_charge_e": -0.74}, "over_the_lowest_form_eV": {"r²SCAN": 0.0}}], "lowest_form_over_the_lowest_state_of_F_here_eV": {"r²SCAN": 0.0, "PBEsol": 0.0, "RPBE": 0.0}, "main_hops": [{"hop": 1, "between_forms": ["A", "A"], "atoms_that_move_A": [["F", 5.06]], "F_at_the_top": {"height_A": 2.24, "neighbours_A": {"Si": [1.77], "Cu": [1.96]}, "next_atom_beyond_those_A": 2.22, "Voronoi_volume_A3": 14.7, "Bader_charge_e": -0.85}, "top_over_its_two_ends_eV": {"r²SCAN": [1.64, 1.64]}, "top_over_the_lowest_form_eV": {"r²SCAN": 1.64}}], "lowest_route_along_[-101]": {"hops_in_a_repeat": 1, "repeat_A": {"[-101]": 2.53, "[1-21]": 4.38}, "highest_hop": 1, "migration_barrier_eV": {"r²SCAN": 1.64, "PBEsol": 1.29, "RPBE": 1.67}}, "lowest_route_along_[1-21]": {"hops_in_a_repeat": 1, "repeat_A": {"[-101]": 2.53, "[1-21]": 4.38}, "highest_hop": 1, "migration_barrier_eV": {"r²SCAN": 1.64, "PBEsol": 1.29, "RPBE": 1.67}}}], "result": {"in the perfect crystal": {"carried_in_r²SCAN_by": "F as an interstitial", "activation_energy_eV": {"r²SCAN": 1.11, "PBEsol": 1.21, "RPBE": 1.04}}, "along [-101]": {"carried_in_r²SCAN_by": "F in place of Cu, with one Cu vacancy", "activation_energy_eV": {"r²SCAN": 1.43, "PBEsol": 1.29, "RPBE": 1.13}}, "along [1-21]": {"carried_in_r²SCAN_by": "F in place of Cu, with one Cu vacancy", "activation_energy_eV": {"r²SCAN": 1.43, "PBEsol": 1.29, "RPBE": 1.13}}, "segregation_energy_eV_negative_if_bound": {"r²SCAN": -2.07, "PBEsol": -2.07, "RPBE": -1.69}, "easiest_top_over_the_lowest_state_in_the_perfect_crystal_eV": {"r²SCAN": -0.64, "PBEsol": -0.78, "RPBE": -0.56}, "easiest_direction_less_the_perfect_crystal_eV": {"r²SCAN": 0.32, "PBEsol": 0.08, "RPBE": 0.09}, "agreement": "The methods agree on the sign. In r²SCAN, PBEsol and RPBE the activation energy is higher along the interface. They span 0.24 eV, or 75% of the largest.", "with_the_segregation_energy_counted": {"about": "That difference plus the segregation energy is the change in the activation energy of the flux of F, while it's dilute and in equilibrium with the perfect crystal. A strongly bound one soon fills its sites, and then gains less.", "easiest_direction_less_the_perfect_crystal_eV": {"r²SCAN": -1.75, "PBEsol": -1.99, "RPBE": -1.59}, "agreement": "The methods agree on the sign. In r²SCAN, PBEsol and RPBE that flux has a lower activation energy along the interface. They span 0.40 eV, or 20% of the largest."}, "log10_rates": {"about": "The common logarithm of (kT/h) exp(−E/kT), per second, with that activation energy as E. The prefactor is assumed, and entropies and correlation are left out, so it may be off by a few powers of ten.", "at_100_C": {"easiest direction": {"r²SCAN": -6.4, "PBEsol": -4.5, "RPBE": -2.4, "spread": 4.0}, "perfect crystal": {"r²SCAN": -2.1, "PBEsol": -3.5, "RPBE": -1.2, "spread": 2.3}}, "at_400_C": {"easiest direction": {"r²SCAN": 2.4, "PBEsol": 3.5, "RPBE": 4.7, "spread": 2.3}, "perfect crystal": {"r²SCAN": 4.8, "PBEsol": 4.1, "RPBE": 5.4, "spread": 1.3}}}}, "structures": {"of": "F in place of Cu, with one Cu vacancy, at the interface, relaxed in r²SCAN", "cell_A": [[7.585, 4.3792, 0.0], [-7.585, 4.3792, 0.0], [0.9284, 1.6236, 25.1475]], "interface_at_z_A": 12.57, "symbols": "Si Si Si O O O O O O Cu Cu Cu Cu Cu Cu Cu Cu Cu Cu Cu Cu O O O O O O Si Si Si O O O O O O Si Si Si O O O O O O Si Si Si O O O O O O Si Si Si O O O O O O Cu Cu Cu Cu Cu Cu Cu Cu Cu Cu Cu Cu Cu Cu Cu Cu Cu Cu Cu Cu Cu Cu Cu Cu Cu Cu Cu Cu Cu Cu Cu Cu Cu Cu Cu Cu Cu Cu Cu Cu Cu Cu Cu Cu Cu Cu Cu Cu Cu Cu Cu Cu Cu Cu Cu Cu Cu Cu Cu Cu Cu Cu Cu Cu Cu Cu Cu Cu Cu Cu Cu Cu Cu F", "lowest_form_A": [[4.91, 5.27, 21.64], [2.38, 0.89, 21.64], [7.44, 0.89, 21.64], [4.43, 3.96, 22.44], [1.9, 8.34, 22.44], [6.96, -0.42, 22.44], [2.57, 2.06, 22.78], [7.63, 2.06, 22.78], [5.1, 6.44, 22.78], [5.28, -0.58, 23.81], [3.96, 1.52, 24.16], [1.36, 1.56, 24.25], [7.8, -0.66, 24.17], [6.41, 1.56, 24.25], [2.75, 3.8, 23.81], [1.43, 5.9, 24.16], [7.81, 3.8, 23.81], [5.28, 3.72, 24.17], [3.88, 5.94, 24.25], [2.75, 8.1, 24.17], [6.49, 5.9, 24.16], [2.74, 4.35, 13.35], [7.6, 4.2, 13.38], [4.75, -0.29, 13.13], [4.51, 2.27, 13.47], [2.24, 6.92, 13.16], [7.23, -1.93, 13.51], [4.81, 0.86, 14.25], [2.5, 5.73, 14.2], [7.45, 5.48, 14.38], [3.75, 6.0, 15.18], [1.23, 1.35, 15.23], [6.25, 1.13, 15.0], [3.74, 0.57, 15.41], [1.23, 5.34, 15.19], [6.23, 5.1, 15.37], [4.88, 5.46, 16.19], [2.41, 0.91, 16.24], [7.46, 0.99, 16.07], [4.42, 4.1, 16.93], [1.97, 8.33, 17.02], [7.18, -0.36, 16.93], [2.66, 2.13, 17.25], [7.54, 2.24, 17.11], [5.2, 6.63, 17.24], [3.55, 3.25, 18.0], [0.92, 7.58, 17.99], [6.17, -1.08, 17.99], [2.55, 4.26, 18.77], [7.58, 4.3, 18.73], [5.2, 0.0, 18.7], [4.52, 2.52, 19.07], [1.8, 6.76, 19.07], [7.05, -1.88, 19.08], [4.95, 1.15, 19.81], [2.37, 5.45, 19.84], [7.45, 5.49, 19.82], [3.79, 5.76, 20.56], [1.28, 1.35, 20.56], [6.35, 1.41, 20.57], [3.8, 0.69, 20.86], [1.28, 5.0, 20.94], [6.32, 5.06, 20.89], [5.53, -3.0, 1.03], [4.26, -0.84, 1.0], [1.75, -0.82, 1.09], [0.5, 1.4, 1.04], [6.81, -0.82, 1.08], [3.01, 1.38, 1.03], [1.74, 3.54, 0.99], [0.48, 5.76, 1.02], [5.56, 1.4, 1.04], [4.28, 3.55, 1.08], [3.03, 5.78, 1.04], [6.79, 3.54, 0.99], [6.8, 5.0, 3.1], [5.53, -1.56, 3.12], [3.02, 7.2, 3.14], [1.75, 0.63, 3.12], [0.49, 2.82, 3.13], [4.27, 0.62, 3.11], [3.0, 2.82, 3.11], [1.74, 5.01, 3.1], [6.8, 0.63, 3.11], [5.54, 2.82, 3.13], [4.27, 5.01, 3.12], [0.47, 7.2, 3.11], [0.48, 8.64, 5.19], [6.8, -2.32, 5.18], [4.27, 6.46, 5.21], [3.01, -0.11, 5.23], [1.75, 2.07, 5.2], [5.53, -0.12, 5.2], [4.26, 2.07, 5.18], [3.0, 4.27, 5.18], [0.47, 4.26, 5.18], [6.79, 2.07, 5.19], [5.53, 4.27, 5.18], [1.73, 6.46, 5.19], [1.74, 7.9, 7.29], [0.49, 1.31, 7.27], [5.54, 5.71, 7.28], [4.26, -0.86, 7.33], [3.0, 1.33, 7.33], [6.8, -0.88, 7.24], [5.5, 1.32, 7.26], [4.25, 3.52, 7.23], [1.73, 3.52, 7.27], [0.45, 5.7, 7.26], [6.79, 3.51, 7.26], [2.99, 5.73, 7.26], [3.02, 7.15, 9.44], [1.76, 0.52, 9.44], [6.81, 4.97, 9.35], [5.53, -1.62, 9.38], [4.22, 0.57, 9.47], [0.46, 2.73, 9.31], [6.74, 0.55, 9.29], [5.48, 2.76, 9.28], [3.0, 2.8, 9.38], [1.74, 5.0, 9.31], [0.47, 7.15, 9.34], [4.23, 4.98, 9.28], [3.08, -0.37, 11.92], [0.47, 8.61, 11.46], [6.8, -2.28, 11.5], [5.57, -0.14, 11.42], [1.73, 2.0, 11.34], [0.45, 4.24, 11.24], [6.74, 2.03, 11.26], [4.2, 2.03, 11.5], [2.96, 4.26, 11.41], [1.65, 6.41, 11.4], [5.47, 4.17, 11.22], [6.08, 3.18, 13.38], [1.22, 3.35, 13.38], [5.03, 5.76, 12.2]], "top_of_the_easiest_route_A": [[4.91, 5.27, 21.64], [2.38, 0.89, 21.64], [7.44, 0.89, 21.64], [4.43, 3.96, 22.44], [1.9, 8.34, 22.44], [6.96, -0.42, 22.44], [2.57, 2.06, 22.78], [7.63, 2.06, 22.78], [5.1, 6.44, 22.78], [5.28, -0.58, 23.81], [3.96, 1.52, 24.16], [1.36, 1.56, 24.25], [7.8, -0.66, 24.17], [6.41, 1.56, 24.25], [2.75, 3.8, 23.81], [1.43, 5.9, 24.16], [7.81, 3.8, 23.81], [5.28, 3.72, 24.17], [3.88, 5.94, 24.25], [2.75, 8.1, 24.17], [6.49, 5.9, 24.16], [2.61, 4.17, 13.46], [7.61, 4.17, 13.29], [5.24, -0.18, 13.47], [4.49, 2.32, 13.35], [2.1, 6.73, 13.35], [7.09, -2.05, 13.44], [4.9, 1.13, 14.37], [2.36, 5.48, 14.36], [7.39, 5.39, 14.33], [3.66, 5.86, 15.26], [1.13, 1.33, 15.21], [6.17, 1.55, 15.27], [3.68, 0.73, 15.37], [1.11, 5.18, 15.34], [6.16, 5.02, 15.32], [4.86, 5.34, 16.22], [2.33, 0.95, 16.23], [7.36, 1.03, 16.23], [4.43, 3.97, 16.94], [1.98, 8.33, 16.98], [6.97, -0.37, 16.92], [2.53, 2.16, 17.28], [7.63, 2.17, 17.34], [5.16, 6.5, 17.28], [3.49, 3.23, 18.03], [1.0, 7.62, 18.06], [6.06, -1.14, 18.02], [2.55, 4.33, 18.74], [7.63, 4.36, 18.73], [5.08, -0.06, 18.73], [4.43, 2.47, 19.1], [1.92, 6.88, 19.15], [7.01, -1.86, 19.11], [4.92, 1.11, 19.83], [2.39, 5.5, 19.85], [7.46, 5.53, 19.84], [3.82, 5.75, 20.55], [1.29, 1.4, 20.56], [6.34, 1.38, 20.54], [3.81, 0.65, 20.91], [1.28, 5.03, 20.92], [6.34, 5.06, 20.9], [5.54, -2.99, 1.01], [4.27, -0.82, 0.99], [1.75, -0.82, 1.08], [0.5, 1.41, 1.03], [6.81, -0.81, 1.08], [3.01, 1.39, 1.01], [1.74, 3.55, 0.99], [0.48, 5.77, 1.01], [5.56, 1.41, 1.03], [4.28, 3.56, 1.08], [3.04, 5.79, 1.03], [6.79, 3.55, 0.99], [6.8, 5.03, 3.09], [5.53, -1.54, 3.1], [3.02, 7.22, 3.11], [1.75, 0.65, 3.09], [0.49, 2.84, 3.12], [4.28, 0.65, 3.09], [3.0, 2.83, 3.1], [1.75, 5.02, 3.08], [6.81, 0.66, 3.1], [5.54, 2.84, 3.13], [4.28, 5.03, 3.1], [0.47, 7.22, 3.09], [0.46, 8.68, 5.15], [6.79, -2.28, 5.18], [4.28, 6.48, 5.17], [3.01, -0.08, 5.16], [1.75, 2.09, 5.18], [5.55, -0.08, 5.16], [4.27, 2.1, 5.19], [3.0, 4.27, 5.15], [0.48, 4.29, 5.17], [6.8, 2.1, 5.19], [5.53, 4.3, 5.19], [1.74, 6.48, 5.13], [1.71, 7.95, 7.16], [0.48, 1.36, 7.23], [5.53, 5.75, 7.29], [4.29, -0.8, 7.21], [3.0, 1.36, 7.29], [6.8, -0.82, 7.24], [5.53, 1.37, 7.26], [4.26, 3.56, 7.26], [1.74, 3.54, 7.25], [0.48, 5.74, 7.25], [6.78, 3.56, 7.26], [3.0, 5.71, 7.16], [2.94, 7.16, 9.08], [1.76, 0.58, 9.36], [6.8, 5.0, 9.36], [5.53, -1.54, 9.36], [4.27, 0.62, 9.4], [0.44, 2.77, 9.29], [6.78, 0.62, 9.31], [5.51, 2.84, 9.32], [3.03, 2.84, 9.36], [1.79, 5.01, 9.3], [0.49, 7.21, 9.3], [4.27, 5.04, 9.35], [3.82, -1.14, 11.09], [0.51, 8.67, 11.4], [6.68, -2.33, 11.45], [5.78, 0.01, 11.56], [1.73, 2.1, 11.26], [0.57, 4.27, 11.22], [4.27, 2.04, 11.4], [3.14, 4.32, 11.48], [1.73, 6.47, 11.39], [6.86, 2.1, 11.23], [5.96, 3.38, 13.04], [3.69, 7.64, 13.39], [1.07, 3.24, 13.35], [4.96, 5.26, 12.02]]}, "run_times": ["search for forms and paths on the learned potential PET-MAD, 28 runs (107 to 139 atoms): 1 to 671 s each on 8 vCPUs (AMD EPYC, AMD EPYC 9755, Intel Xeon).", "search for forms and paths on the learned potential PET-MAD, 4 runs (137 to 139 atoms): 47 to 4,267 s each on 16 vCPUs (AMD EPYC, AMD EPYC 9755, Intel Xeon).", "force constants on the learned potential PET-MAD, from which DFT's optimiser starts, 14 runs (137 to 139 atoms): 58 to 316 s each on 8 vCPUs (AMD EPYC, AMD EPYC 9755, Intel Xeon).", "r²SCAN relaxations of forms, paths and saddles in the DFT code, 20 runs (137 to 139 atoms): 23 to 310 s each on one H100.", "r²SCAN single point, with a search for lower electronic states, in the DFT code, 18 runs (107 to 139 atoms): 37 to 71 s each on one H100.", "PBEsol stresses of the perfect crystal, for its lattice, in the DFT code (1 atoms): 4 s on 16 vCPUs (AMD EPYC).", "PBEsol single point, with a search for lower electronic states, in the DFT code, 13 runs (107 to 139 atoms): 23 to 46 s each on one H100.", "RPBE stresses of the perfect crystal, for its lattice, in the DFT code (1 atoms): 5 s on 16 vCPUs (AMD EPYC).", "RPBE single point, with a search for lower electronic states, in the DFT code, 13 runs (107 to 139 atoms): 25 to 43 s each on one H100.", "PBEsol single point, with a search for lower electronic states, in the DFT code (138 atoms): 27 s on one H200.", "RPBE single point, with a search for lower electronic states, in the DFT code (138 atoms): 26 s on one H200.", "r²SCAN relaxations of forms, paths and saddles in the DFT code, 7 runs (107 to 109 atoms): 217 to 659 s each on 8 vCPUs (AMD EPYC 9755, Intel Xeon).", "r²SCAN single point, with a search for lower electronic states, in the DFT code (108 atoms): 474 s on 16 vCPUs (AMD EPYC).", "PBEsol single point, with a search for lower electronic states, in the DFT code (108 atoms): 281 s on 16 vCPUs (AMD EPYC).", "RPBE single point, with a search for lower electronic states, in the DFT code (108 atoms): 298 s on 16 vCPUs (AMD EPYC)."]}